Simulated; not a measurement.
{"formula": "AuAsTe", "space_group": "Pca2_1", "property": "one free layer's structure and bands, and the energy to peel it off the crystal", "method": {"name": "r²SCAN+rVV10, with HSE06 for the gap that is marked so", "program": "dft", "known_error": "In our tests its exfoliation energies lay within the wide scatter of measurements for three crystals and 35% under the one measurement for a fourth, the gaps of 11 monolayers were on average a fifth narrower than tunnelling spectra give on a substrate (which itself narrows them), and the ionisation energies of three dichalcogenides were within 0.15 eV of the usual values on a substrate, so that with the narrow gaps their affinities came out 0.4 to 0.6 eV too large, while wide-gap BN's ionisation energy was 1.5 eV too small. Those tests were all without HSE06."}, "notes": ["Energies are for each Å² that the layer has in the crystal.", "X lies along the layer's a, and Y along its b.", "Here k is in the reciprocal vectors of the layer's cell.", "The layer's other figures leave out spin–orbit coupling.", "The layer was relaxed with about 14 Å of vacuum between its images, keeping its symmetry, and wasn't tested for distortions or unstable vibrations. Its cell is converged to about 0.3% by its stress, with any steps made between relaxations in fixed cells.", "The space group and the ground state are the bulk crystal's, as are the sizes of the errors in the later notes, though their warnings about the method hold for the layer too.", "The remaining notes are on the crystal's structure and ground state.", "Without spin–orbit coupling, a narrow gap in r²SCAN+rVV10 of a compound of Sb, Te, Hg or Tl can be too wide as well as too narrow."], "caution": "Some of these results are doubtful; see the notes after them.", "structure": {"free_layer": {"layer_group_in_its_standard_setting": "p2_111", "cell": {"a": 5.795, "b": 6.15, "gamma": 90.0}, "columns": ["element", "x", "y", "height_Å"], "atoms": [["Au", 0.0501, 0.7655, 0.0], ["Au", 0.5501, 0.2345, 0.0], ["As", 0.6591, 0.869, -0.863], ["As", 0.1591, 0.1311, 0.863], ["Te", 0.9601, 0.3645, -0.981], ["Te", 0.4602, 0.6355, 0.981]], "relaxed_in": "r²SCAN+rVV10"}, "bulk_crystal": {"cell": {"a": 8.308, "b": 6.221, "c": 6.029}, "sites": [["Au", "4a", 0.0042, 0.2318, 0], ["As", "4a", 0.103, 0.1261, 0.3799], ["Te", "4a", 0.1007, 0.636, 0.0986]], "relaxed_in": "r²SCAN+rVV10", "starting_structure": "a calculated one from the Alexandria database"}}, "values": {"exfoliation_energy_meV_per_Å2": 25.3, "exfoliation_energy_meV_per_atom": 158, "layer_band_gap_eV": 1.33, "layer_gap_is_direct": false, "layer_least_direct_gap_eV": 1.47, "layer_valence_top_at": "a point 0.7 of the way from Γ to Y", "layer_conduction_bottom_at": "a point near k = (0.27, 0.4)", "layer_band_gap_hse06_eV": 1.62, "layer_band_gap_with_spin_orbit_eV": 1.28, "layer_ionisation_energy_eV": 5.15, "layer_electron_affinity_eV": 3.82, "layer_magnetic_order": "none", "layer_thickness_between_outermost_nuclei_Å": 1.96, "layer_strain_when_freed_percent": {"least": -3.9, "greatest": -1.1}, "layer_spacing_in_the_crystal_Å": 4.15, "shortest_contact_between_layers_Å": 3.41}, "ground_state": {"method": "r²SCAN+rVV10", "program": "dft", "energy_above_hull_meV_per_atom": 33, "magnetic_order": "none"}, "notes_on_the_results": {"notes": ["Where the edges lie is less sure than the gap, since other valleys may come close.", "In HSE06, by the DFT code, at the same positions and without spin–orbit coupling, the layer's gap is 1.62 eV, indirect by 0.17 eV. The crystal's gap in HSE06 is 0.69 eV.", "In the DFT code's r²SCAN+rVV10, the layer's gap is 1.28 eV with spin–orbit coupling and 1.33 eV without.", "The shortest contact between the crystal's layers is Au–As, which may be partly a chemical bond, unlike those in the van der Waals crystals of our tests."]}, "run_times": {"this_property": ["r²SCAN+rVV10 single point, 4 runs: from 10 s (6 atoms, 12 k-points, cell with vacuum) to 20 s (12 atoms, 5×5×5 k-mesh) on 4 vCPUs (AMD EPYC), summing to 56 s.", "r²SCAN+rVV10 single point, 6 runs (12 atoms, 5×5×5 k-mesh): 10 to 21 s each on 16 vCPUs (AMD EPYC), summing to 1.7 min.", "r²SCAN+rVV10 relaxation in a fixed cell, 6 runs (6 atoms, 25 k-points, cell with vacuum): from 9 s to 11 s (both of those: 5 steps) on 16 vCPUs (AMD EPYC), summing to 60 s.", "r²SCAN+rVV10 single point with band energies, 4 runs (6 atoms, 16 k-points, cell with vacuum): from 13 s (bands at 59 k-points) to 25 s (bands at 73 k-points) on 16 vCPUs (AMD EPYC), summing to 74 s.", "r²SCAN+rVV10 single point with band energies, 2 runs (6 atoms, 16 k-points, bands at 40 k-points, cell with vacuum): 33 to 34 s each on 4 vCPUs (AMD EPYC).", "HSE06 single point with band energies (6 atoms, 30 k-points, bands at 4 k-points): 26 s on 32 vCPUs (AMD EPYC).", "HSE06 single point with band energies (12 atoms, 64 k-points, bands at 6 k-points): 97 s on 16 vCPUs (AMD EPYC).", "r²SCAN+rVV10+SOC single point with band energies (6 atoms, 12 k-points, bands at 18 k-points, cell with vacuum): 19 s on 16 vCPUs (AMD EPYC).", "Together these used 1.9 vCPU-hours."]}}